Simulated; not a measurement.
{"formula": "CdMnPuO6", "space_group": "P-31c", "property": "relaxed structure and formation energy", "method": {"name": "r²SCAN+U (U = 1.7 eV on Mn and 1 eV on Pu)", "program": "dft", "known_error": "On 18 oxides and halides of Np and Pu in our tests, each left out of the fit of its elements' energies, it missed measured formation enthalpies by 0.04 eV per atom on average, but, partly against estimated enthalpies, it put some halides 0.05 to 0.27 too low."}, "notes": ["A learned potential took the relaxation's first steps, and DFT finished it. No distortion of lower symmetry was looked for, except any that an order of spins or orbitals brings, so the crystal may be unstable against one.", "The values with spin–orbit coupling rest on a further run, with no atom moved and the spins started along c. All the others leave it out.", "The hull is built from a list of measured and predicted phases of these elements, in the same method. Most of those were relaxed by a learned potential and then loosely by DFT, which in a few left the potential's cell as it was.", "The energies of the metals with a U, and of O₂, F₂ and Cl₂, each have a shift that is fitted to measured formation enthalpies.", "The density takes Pu's mass number as 244.", "The formation energy is relative to hcp Cd, Mn's fitted energy, Pu's fitted energy and O₂'s fitted energy.", "Our list of phases has no other structure of this formula, so none was compared.", "The moments on plutonium are the spins alone, without the orbital moment, which opposes the spin and is usually as large or larger. The real moments on plutonium, and their order, may be quite different, or they may vanish.", "Plutonium has no stable isotope, so this crystal is radioactive.", "The formation energy isn't corrected for spin–orbit coupling.", "In our tests on oxides, the gap in r²SCAN with a U missed measured ones by 0.5 eV on average, and was about as often too wide as too narrow.", "With spin–orbit coupling a gap in r²SCAN+U is usually too narrow, so it needn't be nearer the real one than the gap without.", "r²SCAN+U can choose the wrong magnetic order, or give one to a crystal that really has none."], "caution": "Some of these results are doubtful; see the notes after them.", "structure": {"cell": {"a": 5.242, "c": 9.512}, "sites": [["Cd", "2b", 0, 0, 0], ["Mn", "2c", "1/3", "2/3", 0.25], ["Pu", "2d", "2/3", "1/3", 0.25], ["O", "12i", 0.0227, 0.3713, 0.1395]], "relaxed_in": "r²SCAN+U (U = 1.7 eV on Mn and 1 eV on Pu)", "before_relaxation": {"source": "a calculated one from the Alexandria database", "space_group": "P-31c", "cell": {"a": 5.311, "c": 9.72}, "sites": [["Cd", "2b", 0, 0, 0], ["Mn", "2c", "1/3", "2/3", 0.25], ["Pu", "2d", "2/3", "1/3", 0.25], ["O", "12i", 0.0121, 0.3662, 0.1398]]}}, "values": {"formation_energy_eV_per_atom": -2.019, "energy_above_hull_meV_per_atom": 132, "band_gap_eV": 1.01, "gap_is_direct": false, "least_direct_gap_eV": 1.18, "density_g_per_cm3": 7.45, "volume_Å3_per_atom": 12.57, "magnetic_order": "ferromagnetic", "kind_of_order_is_decided_in_this_method": true, "net_moment_μB_per_formula_unit": 5.0, "band_gap_with_spin_orbit_eV": 0.74, "dimensions_of_bonding": 3, "is_polar": false, "nearest_neighbours_Å": {"Mn–O": 1.91, "Pu–O": 2.06, "Cd–O": 2.31}, "neighbours": {"Cd": "6 O at 2.31 Å [CdO₆ octahedron]", "Mn": "6 O at 1.91 Å [MnO₆ octahedron, angles 85 to 92°]", "Pu": "6 O at 2.06 Å [PuO₆ octahedron, angles 77 to 96°]", "O": "1 Mn at 1.91 Å, 1 Pu at 2.06 Å and 1 Cd at 2.31 Å"}, "shortest_distances_of_other_pairs_Å": {"Mn–Pu": 3.03, "Cd–Mn": 3.85, "Cd–Pu": 3.85}, "lowest_mixture_of_other_formulas": [{"formula": "Cd2Mn3O8", "space_group": "C2/m", "share_of_atoms": 0.481, "formation_energy_eV_per_atom": -1.761, "structure_is_from": "the Materials Project"}, {"formula": "PuO2", "space_group": "Fm-3m", "share_of_atoms": 0.333, "formation_energy_eV_per_atom": -3.613, "structure_is_from": "the Materials Project"}, {"formula": "O2", "share_of_atoms": 0.111}, {"formula": "CdO", "space_group": "Fm-3m", "share_of_atoms": 0.074, "formation_energy_eV_per_atom": -1.331, "structure_is_from": "the Materials Project"}], "energy_above_that_mixture_meV_per_atom": 132}, "notes_on_the_results": {"notes": ["Through its 6 O, Cd shares corners with 6 Mn and 6 Pu. Through its 6 O, Mn shares edges with 3 Pu, and corners with 6 Cd. Through its 6 O, Pu shares edges with 3 Mn, and corners with 6 Cd.", "Occupations of the d and f shells' natural orbitals, out of 1 for each spin, with U = 1.7 eV on Mn and 1 eV on Pu: Mn, majority 0.99 × 2, 0.98, 0.50 × 2 and minority 0.32 × 2, 0.14 × 2, 0.12; Pu, majority 0.99, 0.98, 0.50 × 2, 0.36, 0.19 × 2 and minority 0.29, 0.23 × 2, 0.13 × 2, 0.09, 0.02. These 5f orbitals are found without spin–orbit coupling, which would mix them, so the real states are combinations of them.", "The electrons with a U may settle in several states, and this is the lowest that a search found in this cell.", "The band gap is indirect, from a point near k = (0.62, −0.29, 0.47) to Γ. Both edges of the gap belong to the majority spin. The least direct gap within one spin lies at a point near k = (0.25, 0.25, 0.47). Here k is in the reciprocal axes of the conventional cell."]}, "run_times": {"relaxation_and_ground_state": ["The learned potential PET-OMat, first guess at the structure, which DFT may not use (18 atoms): 8 s on 4 vCPUs (Intel Xeon).", "r²SCAN+U single point, 13 runs (18 atoms): from 13 s (48 k-points, light settings) to 58 s (48 k-points, spin-polarised, light settings) on 4 vCPUs (Intel Xeon), summing to 7.5 min.", "r²SCAN+U single point, 13 runs (spin-polarised): from 23 s (36 atoms, 50 k-points, light settings) to 6.7 min (36 atoms, 96 k-points) on 16 vCPUs (Intel Xeon), summing to 22 min.", "r²SCAN+U search for the lowest filling of the orbitals, 2 runs (18 atoms, 12 k-points, spin-polarised, light settings): 18 s to 3.4 min each on 4 vCPUs (Intel Xeon).", "r²SCAN+U relaxation, 2 runs (spin-polarised): 63 s (18 atoms, 108 k-points, 5 steps) and 6.7 min (36 atoms, 24 k-points, 9 steps) on 16 vCPUs (Intel Xeon).", "r²SCAN+U single point with band energies, 2 runs (18 atoms, 192 k-points, spin-polarised): 35 s (bands at 53 k-points) and 39 s (bands at 28 k-points) on 16 vCPUs (Intel Xeon).", "r²SCAN+U single point with band energies (18 atoms, 32 k-points, bands at 15 k-points, spin-polarised): 46 s on 4 vCPUs (Intel Xeon).", "r²SCAN+U+SOC single point with band energies, 2 runs (18 atoms, 32 k-points): 1.8 min (bands at 15 k-points) and 5.9 min (with a search for the band edges over many further k-points) on 16 vCPUs (Intel Xeon).", "Together these used 11 vCPU-hours."]}}